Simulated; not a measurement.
{"formula": "NiTiF6", "space_group": "Fm-3m", "property": "band gap", "method": {"name": "HSE06, without phonons or spin–orbit coupling", "program": "dft", "known_error": "In our tests on 44 magnetic insulators of 3d metals, HSE06 missed the measured gap, mostly an edge of absorption, by 0.7 eV on average, and was usually too wide."}, "notes": ["Whether the gap is direct is judged in the zone of the magnetic cell, which is twice as large as the crystal's primitive cell and folds its bands.", "Excitations within a partly filled d shell can absorb light far below this gap.", "The remaining notes are on the crystal's structure and ground state.", "r²SCAN+U can choose the wrong magnetic order, or give one to a crystal that really has none."], "caution": "The crystal's structure or ground state is in some doubt; see the notes after the results.", "values": {"band_gap_eV": 5.19, "gap_type": "direct", "least_direct_gap_eV": 5.19, "sizes_of_the_largest_moments_within_atomic_spheres_μB": {"Ni": 1.78}}, "structure": {"cell": {"a": 7.72}, "sites": [["Ni", "4a", 0, 0, 0], ["Ti", "4b", 0.5, 0.5, 0.5], ["F", "24e", 0.2578, 0, 0]], "relaxed_in": "r²SCAN+U (U = 2.4 eV on Ni and 1.4 eV on Ti)", "starting_structure": "a calculated one from the Alexandria database"}, "ground_state": {"method": "r²SCAN+U", "program": "dft", "energy_above_hull_meV_per_atom": 11, "band_gap_eV": 4.19, "magnetic_order": "antiferromagnetic"}, "notes_on_the_results": {"notes": ["The remaining notes are on the crystal's structure and ground state.", "The crystal lies 11 meV per atom above another structure of this formula, one from our own calculations in space group R-3."]}, "run_times": {"this_property": ["HSE06 single point with band energies (16 atoms, 25 k-points, bands at 3 k-points, spin-polarised): 29 s on 16 vCPUs (AMD EPYC)."]}}